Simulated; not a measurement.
{"formula": "AgMnO3", "space_group": "P4/mbm", "property": "relaxed structure and formation energy", "method": {"name": "r²SCAN+U (U = 1.7 eV on Mn)", "program": "dft", "known_error": "On oxides and halides with a U in our tests, it missed measured formation enthalpies by 0.03 eV per atom and volumes by 1% on average. Its competing phases and elements may have used any of our builds. Put on one zero, their energies agreed within 0.13 meV per atom in nine of ten, but about one magnetic run in fifty ended in another state."}, "notes": ["A learned potential took the relaxation's first steps, and DFT finished it. No distortion of lower symmetry was looked for, except any that an order of spins or orbitals brings, so the crystal may be unstable against one.", "The hull is built from a list of measured and predicted phases of these elements, in the same method. Most of those were relaxed by a learned potential and then loosely by DFT, which in a few left the potential's cell as it was.", "The energies of the metals with a U, and of O₂, F₂ and Cl₂, each have a shift that is fitted to measured formation enthalpies.", "The states at the Fermi level are averaged over about 0.1 eV.", "A label such as O1 counts that element's sites, in the structure's order.", "The formation energy is relative to fcc Ag, Mn's fitted energy and O₂'s fitted energy.", "r²SCAN+U can choose the wrong magnetic order, or give one to a crystal that really has none."], "caution": "Some of these results are doubtful; see the notes after them.", "values": {"formation_energy_eV_per_atom": -1.052, "energy_above_hull_meV_per_atom": 142, "band_gap_eV": 0.0, "states_at_fermi_level_per_eV_per_atom": 0.28, "unenhanced_sommerfeld_coefficient_mJ_per_K2_per_mol_of_atoms": 0.66, "density_g_per_cm3": 6.81, "volume_Å3_per_atom": 10.28, "magnetic_order": "antiferromagnetic", "kind_of_order_is_decided_in_this_method": true, "net_moment_μB_per_formula_unit": 0.0, "dimensions_of_bonding": 3, "is_polar": false, "nearest_neighbours_Å": {"Mn–O": 1.81, "Ag–O": 2.21}, "neighbours": {"Ag": "8 O (4 at 2.21 and 4 at 2.67 Å) [distorted AgO₈ cube; 4 more O at 3.08 Å]", "Mn": "6 O (2 at 1.81 and 4 at 1.98 Å) [MnO₆ octahedron]", "O1": "2 Mn at 1.81 Å (180° apart) and 4 Ag at 2.67 Å", "O2": "2 Mn at 1.98 Å (144° apart) and 2 Ag at 2.21 Å"}, "shortest_distances_of_other_pairs_Å": {"Ag–Mn": 3.22, "Ag–Ag": 3.61, "Mn–Mn": 3.61}, "lowest_mixture_of_other_formulas": [{"formula": "MnO2", "space_group": "P4_2/mnm", "share_of_atoms": 0.6, "formation_energy_eV_per_atom": -1.836, "structure_is_from": "the Materials Project"}, {"formula": "AgO", "space_group": "P2_1/c", "share_of_atoms": 0.4, "formation_energy_eV_per_atom": -0.23, "structure_is_from": "the Materials Project"}], "energy_above_that_mixture_meV_per_atom": 142}, "structure": {"cell": {"a": 5.333, "c": 3.614}, "sites": [["Ag", "2c", 0, 0.5, 0.5], ["Mn", "2a", 0, 0, 0], ["O", "2b", 0, 0, 0.5], ["O", "4g", 0.169, 0.669, 0]], "relaxed_in": "r²SCAN+U (U = 1.7 eV on Mn)", "before_relaxation": {"source": "a calculated one from the Open Quantum Materials Database", "space_group": "Pnma", "cell": {"a": 5.333, "b": 7.356, "c": 5.328}, "sites": [["Ag", "4c", 0.009, 0.25, 0.4987], ["Mn", "4a", 0, 0, 0], ["O", "4c", 0.4755, 0.25, 0.444], ["O", "8d", 0.1701, 0.5205, 0.3304]]}}, "notes_on_the_results": {"notes": ["The crystal's relaxation began in space group Pnma with 20 atoms in the primitive cell, and ended within 0.03 Å of the higher symmetry of space group P4/mbm.", "Through its 8 O, Ag shares edges with 6 Ag and 8 Mn, and corners with 4 Ag. Through its 6 O, Mn shares edges with 8 Ag, and corners with 6 Mn (Mn–O–Mn 144 to 180°).", "Another structure of this formula, one from the Materials Project in space group R-3, lies 84 meV per atom below the crystal. That structure has a formation energy of −1.136 eV per atom and 11.2 Å³ per atom, and is listed with 10 atoms in its primitive cell. On its own mesh of k-points, that structure's gap is zero in r²SCAN+U (a full calculation may find another magnetic order, and a gap that differs by about 1 eV).", "Occupations of the d shells' natural orbitals, out of 1 for each spin, with U = 1.7 eV on Mn: Mn, majority 0.99, 0.98 × 2, 0.60, 0.46 and minority 0.29, 0.25, 0.17 × 2, 0.10.", "The electrons with a U may settle in several states, and this is the lowest that a search found in this cell.", "It has no gap, as the valence and conduction bands overlap, by at least 0.64 eV.", "The crystal comes out as a metal with its U, which suits insulators: a U favours moments, and an order of charges or orbitals that would open a gap can be missed."]}, "run_times": {"relaxation_and_ground_state": ["The learned potential PET-OMat, first guess at the structure, which DFT may not use (20 atoms): 7 s on 4 vCPUs (Intel Xeon).", "r²SCAN+U single point, 2 runs (20 atoms, spin-polarised): 3.6 min (150 k-points, light settings) and 8.8 min (54 k-points) on 4 vCPUs (Intel Xeon).", "r²SCAN+U single point, 10 runs (20 atoms, 150 k-points, spin-polarised, light settings): 44 s to 6.2 min each on 16 vCPUs (Intel Xeon), summing to 26 min.", "r²SCAN+U search for the lowest filling of the orbitals, 2 runs (20 atoms, 18 k-points, spin-polarised, light settings): 45 s to 6.0 min each on 4 vCPUs (Intel Xeon).", "r²SCAN+U single point, 8 runs (20 atoms): from 14 s (36 k-points, spin-polarised, light settings) to 79 s (54 k-points, spin-polarised) on 4 vCPUs (Intel Xeon), summing to 5.5 min.", "r²SCAN+U single point, 35 runs (spin-polarised): from 14 s (20 atoms, 192 k-points, light settings) to 93 s (40 atoms, 96 k-points, light settings) on 16 vCPUs, summing to 23 min.", "r²SCAN+U relaxation, 10 runs (20 atoms, spin-polarised): from 57 s (420 k-points, 2 steps) to 3.5 min (200 k-points, 8 steps) on 16 vCPUs (Intel Xeon), summing to 20 min.", "r²SCAN+U single point with band energies, 4 runs (20 atoms, 490 k-points, spin-polarised): from 28 s (bands at 8 k-points) to 2.8 min (bands at 367 k-points) on 16 vCPUs (Intel Xeon), summing to 4.7 min.", "Together these used 21 vCPU-hours."]}}